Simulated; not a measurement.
{"formula": "HfO2", "space_group": "Pca2_1", "property": "point defect", "of": {"defect": "H on O's site", "site": ["O", "4a", 0.2321, 0.9611, 0.7499]}, "method": {"name": "r²SCAN supercell at one k-point, searched from several starting structures in PBEsol, corrected for its size, and set against HSE06's band edges, with the energies of the states that are stable or nearly so from a larger supercell of 192 atoms", "program": "VASP 6.6.1, with our DFT code for the band edges and the permittivity, and pydefect 0.10.1 for the correction", "known_error": "This sort of defect wasn't checked systematically, but donors' levels deeper than 0.1 eV were 0.4 eV from measured ones on average, and anion vacancies' 0.6 eV; formation energies were 0.5 eV off for Schottky and Frenkel pairs, nearly all in halides, and a like calculation of neutral oxygen vacancies was 0.8 eV off; those tests had no larger supercell."}, "notes": ["A charge more negative than −1 would be unusual for this defect, and isn't counted. Its last electrons may be trapped on the host's atoms beside it. Whether a charge more negative than −1 is stable isn't known, since that turns on an energy that this method can't give.", "Only the nearest neighbours are listed, so longer bonds may be left out. An element's sites are numbered in the order in which the structure lists them. HSE06 often makes so wide a gap too narrow, by a few tenths of an eV or, in the widest, by over 2 eV, so levels may lie further from one edge or both than is given, and one just inside the true gap may be missed. The edges' error also passes into the formation energies of charged states, and of those with a shallow or localised carrier.", "The remaining notes are on the crystal's structure and ground state.", "The gap in r²SCAN is typically 20 to 30% too narrow, by our tests."], "caution": "Some of these results are doubtful; see the notes after them.", "values": {"host_band_gap_eV": 6.08, "stable_charges": [1, -1], "further_charges_may_be_stable": true, "transition_levels": [{"charges": "+1/-1", "above_valence_band_eV": 4.88, "below_conduction_band_eV": 1.2}], "formation_energy_with_fermi_level_at_valence_band_top_eV": {"+1": -3.45, "0": 1.52, "-1": 6.31}, "formation_energy_with_fermi_level_in_mid_gap_eV": -0.41, "growth_for_these_energies": {"favours_the_defect": "most", "chemical_potentials_from_elements_at_0_K_eV": {"H": -0.71, "O": -5.56}, "in_equilibrium_with": ["H₂ gas at 1000 K and 1 bar", "solid Hf₂H₃ (structure by analogy)"]}, "capture_of_a_carrier": {"charge_before": -1, "captures": "hole", "zero_phonon_line_eV": 4.79, "relaxation_energy_eV": 1.45, "mean_phonon_energy_meV": null, "huang_rhys_factor": null, "classical_barrier_to_nonradiative_capture_eV": null, "emission_peak_if_radiative_eV": 3.34, "emission_width_at_300_K_eV": 0.72}}, "structure": {"cell": {"a": 5.247, "b": 5.031, "c": 5.06}, "sites": [["Hf", "4a", 0.0325, 0.233, 0], ["O", "4a", 0.133, 0.43, 0.3602], ["O", "4a", 0.2321, 0.9611, 0.7499]], "relaxed_in": "r²SCAN", "starting_structure": "a calculated one from the Materials Project"}, "ground_state": {"method": "r²SCAN", "program": "our DFT code", "energy_above_hull_meV_per_atom": 20, "magnetic_order": "none"}, "notes_on_the_results": {"notes": ["Charges from +1 to −3 were calculated, in a supercell of 96 atoms whose images lie 10.5 Å apart. There, at one mean-value k-point, away from Γ, VASP relaxed 55 defect structures with PBEsol, and then, with r²SCAN, the best at each charge that the defect held. A relaxation stops, often at its first step in the second functional, once it is predicted to gain under 4 meV more in the first or 8 meV in the second, and that gain is counted. One that runs out of steps may have up to 50 meV left. The size correction (after Kumagai and Oba) uses a static permittivity of 19 to 24 by axis. Each of two sites of O had its own search through the charges. The numbers here are for the site O2, on which the defect costs least in r²SCAN, to within 0.05 eV, at a charge of −1.", "Aligned by the mean electrostatic potential, HSE06's valence-band top lies 0.71 eV below r²SCAN's, and its conduction-band bottom 0.47 eV above r²SCAN's, whose gap is 4.90 eV with the supercell's settings. These values leave out spin–orbit coupling, which narrows the ground state's gap by 0.05 eV. Unless it is said below, a deep level stays put while those edges move, so its depth changes by that edge's shift.", "With r²SCAN, VASP also relaxed the states that are stable or nearly so in a larger supercell, of 192 atoms whose images lie 14.3 Å apart, and corrected them likewise. That changed their energies by +0.01 eV at +1, +0.01 eV at 0, +0.01 eV at −1, +0.03 eV at −2 and +0.04 eV at −3. The results include those changes, while the structures, the relaxation that follows a capture and any other state's energy are the first cell's. Counting from the valence-band top, the first cell alone gave (+1/−1) at 4.88 eV; (−1/−3) at 5.50 eV. Not all of that is settled.", "The level (+1/−1) takes more than one electron at once, but there the charge 0 lies 0.09 eV higher, so near that a negative U isn't shown.", "At a charge of +1, it has 4 Hf at 2.11 to 2.53 Å and 4 O at 2.42 to 2.52 Å, where O had 4 Hf at 2.12 to 2.24 Å and 4 O at 2.53 to 2.65 Å. At a charge of −1, it has 3 Hf at 1.91 to 2.06 Å and 4 O at 2.21 to 2.32 Å, where O had 4 Hf at 2.12 to 2.24 Å and 3 O at 2.53 Å, and lies 1.4 Å off the site. At a charge of −3, it has 3 Hf at 1.93 to 2.02 Å and 4 O at 2.21 to 2.34 Å, where O had 4 Hf at 2.12 to 2.24 Å and 3 O at 2.53 Å, and lies 1.4 Å off the site.", "At a charge of −1 the defect can capture a hole from the valence-band top, which frees 4.79 eV. The atoms then rearrange, by 3.6 amu^½ Å in mass-weighted distance, and give 1.45 eV to phonons, so the emission peaks at 3.34 eV. Of that relaxation, 0.31 eV is the correction for the cell's size, mostly for the ions' polarisation beyond it. The motion and its forces are only those within the cell. An atom moves by 1.5 Å or more, so that distance is too long if a like site lies nearer. By the forces that set off that motion, the phonons' mean energy is 47 meV, and so the Huang–Rhys factor is 31. That makes the band 0.61 eV wide at half its height in the cold, and 0.72 eV at 300 K. The two states' parabolas cross 1.9 eV up, which is the classical barrier to capture without light. Any error in HSE06's gap passes into these energies. This capture is at the level (0/−1), 4.79 eV above the valence-band top and 1.30 eV below the conduction-band bottom. That isn't among the levels above, since the state at a charge of 0 misses being stable by 0.09 eV where it comes nearest. In that state, with one unpaired electron and 69% of the atoms' spin on three Hf, it has 4 Hf at 2.11 to 2.27 Å and 4 O at 2.39 to 2.59 Å, where O had 4 Hf at 2.12 to 2.24 Å and 4 O at 2.53 to 2.65 Å. One pair of parabolas doesn't describe so long a move, so the phonons' energy, the Huang–Rhys factor and the barrier can't be trusted. The hole is taken from its band's edge, though by this method it first traps itself in this crystal, by 0.56 eV, which would lower the zero-phonon line by as much. In our tests in GaN, this method's emission peaks were 0.15 to 0.9 eV too low.", "The levels on the other site are only for information, and are from r²SCAN's energies in the first supercell, counted from HSE06's valence-band top. On O1 it costs 0.14 eV less in mid-gap, and has (+1/−1) at 5.06 eV; (−1/−2) at 5.24 eV; (−2/−3) at 5.38 eV.", "These numbers aren't settled, and are only for information. With the Fermi level at the valence-band top, the formation energy came out at 11.86 eV at a charge of −2 and 17.34 eV at −3. Counted from the valence-band top, the runs put the level (−1/−3) at 5.52 eV.", "H₂ and O₂ are taken as no richer than at 1000 K and 1 bar, and all else is at 0 K. Steam and hydrogen's other gaseous compounds are counted only as solids at 0 K, so in a crystal that hydrogen reduces easily the true formation energy is higher. With the Fermi level less than 3.45 eV above the valence-band top its energy is below zero, so it would form until it had pushed the Fermi level back.", "The remaining notes are on the crystal's structure and ground state.", "The crystal lies 20 meV per atom above another structure of this formula, a measured one (COD 1528988) in space group P2_1/c."]}, "run_times": {"this_property": ["Our DFT code, r²SCAN single point (12 atoms, 96 k-points): 13 s on 4 vCPUs (AMD EPYC).", "Our DFT code, HSE06 single point with band energies (12 atoms, 36 k-points, bands at 10 k-points): 60 s on 16 vCPUs (AMD EPYC).", "Our DFT code, r²SCAN single point with band energies (12 atoms, 128 k-points, bands at 4 k-points): 17 s on 4 vCPUs (AMD EPYC).", "Our DFT code, r²SCAN DFPT Γ-point phonons, permittivity and Born charges with their ground state (12 atoms, 96 k-points, further k-points of its own for the field's response): 32 s on 16 vCPUs (AMD EPYC).", "pydefect, finite-size charge corrections, 61 runs: 2 to 4 s each on 4 vCPUs, summing to 3.0 min.", "Its runs, timed or not, include those on the perfect crystal, and any on an element, but not those behind its hull of competing phases."]}}